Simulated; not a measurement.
{"formula": "YRh2IrGa4", "space_group": "R-3m", "property": "relaxed structure and formation energy", "method": {"name": "r²SCAN", "program": "dft", "known_error": "On alloys and other crystals with few anions or none in our tests, it missed measured formation enthalpies by 0.05 eV per atom and volumes by 1.5% on average. Its competing phases and elements may have used any of our builds. Put on one zero, their energies agreed within 0.13 meV per atom in nine of ten, but about one magnetic run in fifty ended in another state."}, "notes": ["A learned potential took the relaxation's first steps, and DFT finished it. No distortion of lower symmetry was looked for, except any that an order of spins or orbitals brings, so the crystal may be unstable against one.", "The values with spin–orbit coupling rest on a further run, with no atom moved. All the others leave it out.", "The hull is built from a list of measured and predicted phases of these elements, in the same method. Most of those were relaxed by a learned potential and then loosely by DFT, which in a few left the potential's cell as it was.", "In our tests the cohesive energies of 22 transition metals missed by 0.4 eV per atom on average, and a compound carries its elements' errors in proportion.", "The states at the Fermi level are averaged over about 0.1 eV.", "A label such as Ga1 counts that element's sites, in the structure's order.", "The formation energy is relative to hcp Y (ferromagnetic in r²SCAN, unlike the real metal; the moments lower that metal by about 40 meV per Y atom), fcc Rh, fcc Ir and α-Ga.", "Our list of phases has no other structure of this formula, so none was compared."], "values": {"formation_energy_eV_per_atom": -0.699, "energy_above_hull_meV_per_atom": 107, "cohesive_energy_eV_per_atom": 4.88, "band_gap_eV": 0.0, "states_at_fermi_level_per_eV_per_atom": 0.29, "unenhanced_sommerfeld_coefficient_mJ_per_K2_per_mol_of_atoms": 0.68, "density_g_per_cm3": 9.71, "volume_Å3_per_atom": 16.37, "magnetic_order": "none", "formation_energy_with_spin_orbit_eV_per_atom": -0.691, "band_gap_with_spin_orbit_eV": 0.0, "states_at_fermi_level_with_spin_orbit_per_eV_per_atom": 0.29, "dimensions_of_bonding": 3, "is_polar": false, "nearest_neighbours_Å": {"Rh–Ga": 2.55, "Ir–Ga": 2.58, "Y–Ga": 2.97}, "neighbours": {"Y": "8 Ga (6 at 2.97 and 2 at 3.39 Å)", "Rh": "7 Ga (3 at 2.55, 3 at 2.57 and 1 at 2.69 Å) and 3 Ir at 3.01 Å", "Ir": "8 Ga (2 at 2.58 and 6 at 2.59 Å) and 6 Rh at 3.01 Å", "Ga1": "4 Rh (3 at 2.57 and 1 at 2.69 Å), 3 Ir at 2.59 Å, 6 Ga (3 at 2.94 and 3 at 3.03 Å) and 1 Y at 3.39 Å", "Ga2": "3 Rh at 2.55 Å, 1 Ir at 2.58 Å, 3 Ga at 2.94 Å and 3 Y at 2.97 Å"}, "shortest_distances_of_other_pairs_Å": {"Y–Rh": 3.5}, "lowest_mixture_of_other_formulas": [{"formula": "Y2Ir3Ga5", "space_group": "Ibam", "share_of_atoms": 0.417, "formation_energy_eV_per_atom": -0.843, "structure_is_from": "Alexandria"}, {"formula": "RhGa", "space_group": "Pm-3m", "share_of_atoms": 0.375, "formation_energy_eV_per_atom": -0.727, "structure_is_from": "the Materials Project"}, {"formula": "Y2Rh3Ga5", "space_group": "Ibam", "share_of_atoms": 0.208, "formation_energy_eV_per_atom": -0.876, "structure_is_from": "OQMD"}], "energy_above_that_mixture_meV_per_atom": 107}, "structure": {"cell": {"a": 4.192, "c": 25.815}, "sites": [["Y", "3a", 0, 0, 0], ["Rh", "6c", 0, 0, 0.2357], ["Ir", "3b", 0, 0, 0.5], ["Ga", "6c", 0, 0, 0.1313], ["Ga", "6c", 0, 0, 0.3999]], "relaxed_in": "r²SCAN", "before_relaxation": {"source": "a calculated one from the Alexandria database", "space_group": "R-3m", "cell": {"a": 4.238, "c": 25.82}, "sites": [["Y", "3a", 0, 0, 0], ["Rh", "6c", 0, 0, 0.2368], ["Ir", "3b", 0, 0, 0.5], ["Ga", "6c", 0, 0, 0.1312], ["Ga", "6c", 0, 0, 0.3983]]}}, "notes_on_the_results": {"notes": ["No lower state came from starting with parallel or opposed spins."]}, "run_times": {"relaxation_and_ground_state": ["The learned potential PET-MAD, first guess at the structure, which DFT may not use (8 atoms): 12 s on 4 vCPUs (AMD EPYC).", "r²SCAN single point, 8 runs (8 atoms): from 9 s (338 k-points, light settings) to 19 s (338 k-points, spin-polarised, light settings) on 4 vCPUs, summing to 1.9 min.", "r²SCAN single point, 4 runs (16 atoms, spin-polarised, light settings): from 9 s (169 k-points) to 22 s (196 k-points) on 16 vCPUs, summing to 60 s.", "r²SCAN relaxation (8 atoms, 392 k-points, 6 steps): 9 s on 16 vCPUs (AMD EPYC).", "r²SCAN single point with band energies (8 atoms, 392 k-points, bands at 208 k-points): 14 s on 16 vCPUs (Intel Xeon).", "r²SCAN single point with density of states (8 atoms, 196 k-points, 1,568-point k-mesh for the density of states): 23 s on 4 vCPUs (Intel Xeon).", "r²SCAN+SOC single point with density of states (8 atoms, 196 k-points, 1,568-point k-mesh for the density of states): 43 s on 16 vCPUs (Intel Xeon).", "Together these used 44 vCPU-minutes."]}}